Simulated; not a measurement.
{"formula": "Bi3GeS6", "space_group": "Cmc2_1", "property": "lattice thermal conductivity", "of": {"temperature_K": 300}, "method": {"name": "harmonic phonons by finite displacements in r²SCAN+rVV10", "program": "Our DFT code for the forces and phonopy 4.13 for the interpolation, with our own scripts for the force constants and sums", "known_error": "In our tests of r²SCAN, 11 of 136 crystals with a measured structure had an imaginary mode, and in 7 crystals whose lowest mode was at 20i to 73i cm⁻¹, VASP's lay within 9 cm⁻¹ of it."}, "notes": ["The electrons are smeared by 0.15 eV, which weakens any anomaly that comes from the Fermi surface.", "In a metal an imaginary mode can depend on the functional: in our test on a compound without moments, one of about 70i cm⁻¹ in r²SCAN was a real 75 in PBEsol.", "The k-points can move a metal's low modes far: in our tests a denser mesh raised one by half in one metal, and made a large imaginary one real in another.", "Wavevectors q are in the reciprocal axes of the conventional cell.", "The vibrations are calculated without spin–orbit coupling, which can shift them with such heavy atoms."], "structure": {"cell": {"a": 11.039, "b": 13.769, "c": 6.585}, "sites": [["Bi", "4a", 0, 0.0979, 0], ["Bi", "8b", 0.1899, 0.4015, 0.0933], ["Ge", "4a", 0, 0.3005, 0.626], ["S", "4a", 0, 0.279, 0.2929], ["S", "4a", 0, 0.4538, 0.7447], ["S", "8b", 0.1603, 0.0275, 0.3008], ["S", "8b", 0.1632, 0.2348, 0.7847]], "relaxed_in": "r²SCAN+rVV10", "starting_structure": "a calculated one from the Alexandria database"}, "values": {"conductivity_W_per_m_K": null}, "ground_state": {"method": "r²SCAN+rVV10", "program": "our DFT code", "energy_above_hull_meV_per_atom": 100, "magnetic_order": "none"}, "notes_on_the_results": {"notes": ["No conductivity was calculated, since the Boltzmann equation needs every phonon to be real.", "There are imaginary modes at 3 of the 6 wavevectors that were calculated. The lowest calculated mode is 23i cm⁻¹ at q = (1/2, 1/2, 1/2). It has 93% of its kinetic energy on Bi, and moves the atoms mostly along c. Bi moves furthest. So the crystal, as calculated, would probably distort at 0 K, unless zero-point motion prevents it. Heat can make such a structure stable, which harmonic phonons can't show.", "The remaining notes are on the crystal's structure and ground state.", "Spin–orbit coupling takes the ground state's density of states at the Fermi level from 0.42 to 0.27 per eV per atom."]}, "run_times": {"this_property": ["Our DFT code, r²SCAN+rVV10 single point, 194 runs: from 23 s (20 atoms, 128 k-points) to 4.5 min (40 atoms, 128 k-points) on 16 vCPUs, summing to 6.6 h.", "phonopy, phonon spectrum and thermal properties from given force constants (20 atoms): 2 s on 4 vCPUs (AMD EPYC).", "phonopy, phonon density of states from given force constants (20 atoms): 2 s on 4 vCPUs (AMD EPYC).", "Together these used 105 vCPU-hours."]}}